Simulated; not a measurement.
{"formula": "LiY4Se5", "space_group": "I4/m", "property": "orbital make-up of the electronic states", "method": {"name": "r²SCAN, with Löwdin's projections of the states", "program": "our DFT code", "known_error": "In our tests on 61 crystals, our DFT code and VASP agreed within 0.05 eV on a centre and 1 point on a share nine times in ten, but another choice of orbitals often changes a share by 10 to 60% of itself, and typically moves a centre by 0.1 eV, or by 0.3 for an early metal's d and 0.7 for a metal's p."}, "notes": ["Our DFT code projects the states on free atoms' orbitals, made orthogonal by Löwdin's method, and our own script averages over energy, so counts and shares are approximate.", "A shell's centre is the mean energy of the middle 80% of its filled states, over all its element's atoms, and its marks are the means around their 10% and 90% points. Its count includes its share of the bonds, so a formally empty shell has one too.", "Energies are from the Fermi level, and states are counted down to −17 eV. A shell may have gaps between its marks, so its centre is a mean and needn't be a level. Weight in a distant band can pull a mark far out, and the centre too.", "Densities of states are of both spins, and are converged to about 5%, except beside narrow peaks and in dips. Those at the Fermi level are averaged over about 0.1 eV, so beside a steep edge they take in its tail.", "The rest of the states lies in shells that aren't named, such as most elements' outer s, or in no orbital, as between the atoms. Most metals' empty p shells aren't projected on, so their neighbours' counts and shares take in part of that weight.", "The d shell of Y is wide enough to take in part of the neighbours' states, so its weight in the filled states and at the Fermi level can be too high.", "These states are calculated without spin–orbit coupling, which would split Se 4p."], "values": {"filled_shells": {"Y 4d": {"electrons_per_atom": 2.1, "centre_eV": null, "lower_mark_eV": null, "upper_mark_eV": -0.3}, "Se 4p": {"electrons_per_atom": 4.7, "centre_eV": -4.87, "lower_mark_eV": -6.1, "upper_mark_eV": -3.7}}, "states_at_the_fermi_level_per_eV_per_atom": 0.32, "mean_states_per_eV_per_atom_in_ranges_from_the_fermi_level": {"−1.5 to 0 eV": 0.2, "−0.3 to 0 eV": 0.31, "0 to 0.3 eV": 0.33, "0 to 1.5 eV": 0.52}, "shares_at_the_fermi_level_percent": {"Y 4d": 84, "Se 4p": 9, "the rest": 7}, "states_at_the_fermi_level_per_eV_per_atom_of_its_element": {"Y 4d": 0.66, "Se 4p": 0.06}}, "structure": {"cell": {"a": 9.051, "c": 5.723}, "sites": [["Li", "2a", 0, 0, 0], ["Y", "8h", 0.1991, 0.3991, 0], ["Se", "2b", 0, 0, 0.5], ["Se", "8h", 0.0964, 0.7071, 0]], "relaxed_in": "r²SCAN", "starting_structure": "a calculated one from the Alexandria database"}, "ground_state": {"method": "r²SCAN", "program": "our DFT code", "energy_above_hull_meV_per_atom": 1, "magnetic_order": "none"}, "notes_on_the_results": {"notes": ["Part of Y 4d lies far down, among the s bands, which pull its lower mark down to −11.2 eV, and can pull its centre too, which comes out at −4.06 eV, so neither is given as a value.", "Within 1.5 eV of the Fermi level the density of states, per eV and atom and averaged over about 0.1 eV, is highest (0.73) at the upper end of that range. Within 1.5 eV of the Fermi level it is lowest (0.028) at the lower end of that range.", "The remaining notes are on the crystal's structure and ground state.", "An estimate puts this formula's other structure higher. It rests on a stored DFT result in our DFT code's r²SCAN+rVV10, shifted by a fit to the scale of our DFT code's r²SCAN. Only the shift depends on a structure that a learned potential relaxed."]}, "run_times": {"this_property": ["Our DFT code, r²SCAN single point with density of states (10 atoms, 8×8×8 k-mesh, 14×14×14 k-mesh for the density of states): 67 s on 16 vCPUs (Intel Xeon)."]}}